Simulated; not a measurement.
{"material": "amorphous SiO₂/largely crystalline HfO₂ with an oxide layer of Bi, at 10.9×10¹⁴ cations/cm²", "family": "thinner and thicker dipole layers between amorphous silica and largely crystalline hafnia", "design": {"dopant": "Bi", "codopant": null, "share": 50, "cations": 12}, "added_cations_1e14_per_cm2": {"Bi": 10.88}, "method": "Learned potentials made this structure. NEP89 quenched the two films, and PET-MAD relaxed them, and then, with every mass set to 25 u, melted the middle of the stack at 5000 K, held it at 3200 K for 4.5 ps, cooled it to 1400 K in 9 ps and then to 100 K, and relaxed it. r²SCAN at 500 eV (PAW, Γ point, dipole correction) then relaxed it for up to 12 steps, towards 0.12 eV/Å. Atoms tagged 0 stayed where the potentials put them, and those tagged 2 moved as one body. The undoped stacks' and crystalline oxides' values were calculated beforehand in the DFT code, with the same PAW files. A threshold shift is the vacuum step of a blank, which is the same stack with a layer of HfO₂, less this stack's. The blank's layer has as many cations as this one. What HSE06 adds to the blank is taken from a blank with eight. No cell was tested for whether bonds still join the silica to the hafnia.", "check_against_measurements": "At this dose the method failed its check. With La, Al and Y, mean shifts from the blank were 0.37 V off, where predicting no shift gives 0.29, though the three came out in the measured order. From the stack with no layer, which wasn't the check's zero, they were 0.20 V off. The measured values were interpolated or scaled from other doses, and the other elements and quantities are unchecked at this one. No measured shift was compared for Bi.", "limits": "There is no silicon channel, gate metal or fixed charge, and the layer was put at the interface by hand. The potentials have no explicit long-range electrostatics. PET-MAD's energies favour large dipoles more than r²SCAN's do, so it probably exaggerates differences between layers. The slab's free faces can set its gap. The melt's height is fixed by an assumed volume for each oxide, which the added thickness mostly repeats.", "note": "This is one small glass. Its step scatters from glass to glass by 0.6 to 1.2 V, depending on the layer, so only the mean of many is a prediction. A state's shares are as the DFT code divides it among the atoms, and another division would give other shares.", "zero_of_the_shifts": "The blank only adds HfO₂ to HfO₂, which should shift nothing, yet its vacuum step lies 0.41 ± 0.05 V from that of the stack with no layer, for an unknown cause. So the zero of these shifts is unsure by about that much, and those from the blank were mostly more negative than the measured ones.", "threshold_shift_of_all_cells_V": {"mean": -0.987, "standard_error": 0.062, "cells": 127, "mean_from_the_stack_with_no_layer": -0.577}, "r2SCAN": {"vacuum_step_hafnia_less_silica_eV": -1.349, "slab_gap_eV": 2.954, "highest_filled_state_shares": {"Si": 0.0, "O": 0.94, "Hf": 0.05, "Bi": 0.01}, "lowest_empty_state_shares": {"Si": 0.01, "O": 0.41, "Hf": 0.01, "Bi": 0.57}, "threshold_shift_V": -0.155, "largest_force_left_eV_per_angstrom": 0.079, "dopants": {"Bi": {"effective_coordination_number": 3.43, "oxygen_bond_angstrom": 2.151, "share_of_its_oxygens_on_Si": 0.37, "share_of_its_oxygens_on_Hf": 0.51}}, "Si_O_Si_bridges": 41, "oxygens_on_one_Si": 14, "O_O_bonds": 0}, "structure_from_the_learned_potentials": {"cell_angstrom": [10.5, 10.5, 31.0], "elements": "Si O Si O O O O O O Si O O Si O O O Si O O O Si O O O Si O O O O O Si O Si Si Si Si Si Si O O O O O Si Si O O O Si O O Si O Si Si O O Si O Si O O O O Si O O O O O Si O O Hf O O O O O O O O Hf Hf O Hf O O Hf O O O O O O O O O Hf Hf Hf Hf Hf Hf Hf O Hf O O O O O Hf Hf Hf Hf O O O Hf O O O Hf O O O Hf O O O O O Hf Hf O O O O Hf O Hf O O O Bi Bi O Bi O O O Bi O O O O Bi O O O Bi Bi Bi O O O O Bi O Bi Bi O Bi", "tags": "001010011000010001111111000001010000111000110110110101100110010001101110211221221112112121212112221212111221111211212211222211222212122112121221111111111111111111111111111111", "positions_angstrom": [[4.132, 8.754, 5.774], [2.688, 8.373, 5.073], [4.235, 9.708, 16.378], [7.721, 10.191, 6.136], [4.067, 8.94, 17.792], [3.812, 10.216, 6.382], [1.936, 1.716, 5.893], [3.95, 3.406, 9.882], [4.219, 1.444, 13.064], [5.612, 3.394, 6.486], [0.353, 2.418, 7.983], [10.269, 0.332, 6.489], [8.254, 7.881, 8.31], [9.377, 3.043, 10.129], [8.756, 3.938, 7.745], [3.432, 5.638, 8.193], [9.342, 2.672, 8.576], [5.692, 3.739, 13.042], [0.502, 7.802, 11.862], [6.489, 3.199, 10.618], [4.017, 7.928, 11.214], [7.251, 5.468, 11.737], [9.586, 0.099, 12.644], [1.461, 6.307, 9.872], [0.407, 1.832, 6.444], [3.043, 1.366, 8.162], [9.001, 9.326, 8.293], [4.945, 4.82, 6.063], [0.233, 7.231, 5.394], [2.991, 6.887, 11.984], [9.237, 6.753, 5.832], [3.495, 7.922, 9.667], [8.638, 3.799, 6.118], [2.546, 6.866, 8.818], [3.883, 5.871, 6.638], [1.753, 7.31, 5.92], [1.428, 6.521, 11.498], [4.596, 2.826, 13.84], [3.807, 0.882, 10.54], [9.83, 2.774, 5.617], [2.514, 5.866, 5.742], [5.71, 3.415, 8.091], [1.306, 1.053, 18.239], [1.695, 1.157, 16.644], [7.04, 8.724, 5.916], [5.732, 5.488, 9.634], [4.047, 8.652, 15.169], [8.46, 1.379, 8.098], [5.452, 3.89, 9.571], [5.283, 2.368, 15.253], [4.424, 7.41, 6.662], [6.406, 1.191, 15.468], [5.634, 8.903, 5.112], [6.623, 6.457, 10.571], [6.963, 3.848, 12.022], [9.16, 6.843, 7.455], [8.917, 5.226, 5.405], [3.101, 2.033, 9.644], [7.784, 7.264, 9.755], [3.354, 1.25, 6.594], [6.888, 8.104, 7.438], [4.743, 6.164, 16.887], [7.098, 3.296, 5.821], [4.581, 2.198, 6.082], [8.854, 0.055, 7.248], [3.987, 9.332, 12.035], [1.921, 0.413, 12.402], [1.863, 7.658, 7.539], [7.735, 1.865, 16.147], [5.575, 7.463, 11.302], [3.502, 0.391, 12.037], [8.114, 7.74, 5.17], [9.186, 1.51, 25.873], [6.884, 1.632, 20.626], [0.158, 4.948, 22.111], [6.377, 1.508, 25.923], [9.187, 5.012, 25.871], [8.058, 8.554, 22.282], [1.447, 3.259, 24.112], [3.942, 8.509, 25.874], [5.302, 8.747, 21.666], [8.127, 1.452, 22.273], [9.645, 6.569, 21.839], [10.481, 10.257, 25.5], [0.146, 1.434, 22.091], [1.524, 1.432, 20.563], [3.937, 1.515, 25.869], [8.109, 5.077, 22.286], [7.815, 1.51, 24.4], [0.365, 3.083, 20.188], [3.978, 6.758, 23.914], [2.911, 5.029, 22.169], [9.193, 8.511, 25.874], [5.394, 1.611, 22.087], [5.397, 4.968, 22.095], [3.934, 5.012, 25.875], [6.376, 5.008, 25.925], [3.972, 3.266, 23.914], [4.096, 3.336, 21.792], [5.231, 6.759, 25.5], [6.85, 4.957, 20.682], [2.566, 5.01, 24.398], [9.631, 3.261, 21.865], [6.932, 8.482, 20.59], [4.1, 6.667, 21.762], [6.697, 3.26, 24.111], [10.484, 6.759, 25.496], [0.055, 8.583, 17.938], [7.951, 4.719, 15.84], [5.68, 6.674, 20.319], [2.754, 10.298, 20.368], [9.223, 3.258, 23.917], [4.852, 7.249, 18.467], [7.979, 3.541, 17.442], [7.814, 5.01, 24.4], [4.203, 10.446, 21.756], [9.226, 10.258, 23.916], [1.128, 5.01, 25.922], [1.962, 2.727, 16.372], [9.403, 10.235, 21.819], [1.127, 1.508, 25.927], [6.384, 8.511, 25.926], [6.701, 10.258, 24.108], [5.227, 3.26, 25.498], [0.053, 10.421, 20.089], [0.417, 0.442, 15.926], [6.702, 6.761, 24.114], [5.234, 10.258, 25.498], [1.45, 10.26, 24.112], [3.977, 10.256, 23.917], [7.176, 5.068, 18.548], [9.227, 6.761, 23.914], [6.789, 8.104, 18.51], [2.57, 8.51, 24.4], [2.563, 1.51, 24.401], [2.8, 1.576, 22.27], [6.904, 2.099, 18.517], [1.453, 6.761, 24.106], [8.179, 6.799, 20.366], [10.477, 3.258, 25.5], [0.039, 8.416, 21.795], [7.819, 8.51, 24.401], [1.134, 8.508, 25.923], [2.817, 8.326, 22.19], [1.66, 2.384, 10.22], [0.33, 3.038, 11.593], [1.464, 4.144, 14.934], [0.009, 6.233, 19.682], [1.044, 7.857, 16.148], [6.746, 7.217, 14.852], [3.062, 0.343, 16.298], [3.058, 2.753, 20.02], [1.617, 8.414, 20.247], [5.504, 3.368, 20.186], [3.298, 6.856, 19.796], [9.665, 7.376, 15.48], [1.697, 5.782, 16.208], [8.58, 6.726, 18.198], [3.373, 3.85, 14.116], [9.846, 3.956, 17.779], [8.277, 3.232, 12.71], [1.066, 4.571, 18.891], [4.76, 6.662, 14.86], [9.826, 0.076, 18.065], [0.917, 5.13, 12.161], [8.144, 3.303, 20.473], [7.03, 0.678, 14.056], [7.908, 10.281, 20.309], [0.667, 9.441, 13.21], [5.247, 0.474, 19.88], [8.916, 1.58, 14.028], [4.672, 2.042, 18.565], [5.659, 0.033, 16.339], [8.388, 6.088, 14.344]]}, "structure_after_r2SCAN": {"cell_angstrom": [10.5, 10.5, 31.0], "elements": "Si O Si O O O O O O Si O O Si O O O Si O O O Si O O O Si O O O O O Si O Si Si Si Si Si Si O O O O O Si Si O O O Si O O Si O Si Si O O Si O Si O O O O Si O O O O O Si O O Hf O O O O O O O O Hf Hf O Hf O O Hf O O O O O O O O O Hf Hf Hf Hf Hf Hf Hf O Hf O O O O O Hf Hf Hf Hf O O O Hf O O O Hf O O O Hf O O O O O Hf Hf O O O O Hf O Hf O O O Bi Bi O Bi O O O Bi O O O O Bi O O O Bi Bi Bi O O O O Bi O Bi Bi O Bi", "tags": "001010011000010001111111000001010000111000110110110101100110010001101110211221221112112121212112221212111221111211212211222211222212122112121221111111111111111111111111111111", "positions_angstrom": [[4.132, 8.754, 5.774], [2.688, 8.373, 5.073], [4.646, 9.142, 16.428], [7.721, 10.191, 6.136], [4.654, 8.406, 17.872], [3.812, 10.216, 6.382], [1.936, 1.716, 5.893], [3.994, 3.312, 9.937], [4.238, 1.279, 13.017], [5.612, 3.394, 6.486], [0.353, 2.418, 7.983], [10.269, 0.332, 6.489], [8.254, 7.881, 8.31], [9.388, 3.027, 10.133], [8.756, 3.938, 7.745], [3.432, 5.638, 8.193], [9.342, 2.672, 8.576], [5.724, 3.575, 13.086], [0.562, 7.664, 11.954], [6.517, 3.112, 10.625], [4.031, 7.807, 11.239], [7.274, 5.364, 11.779], [9.596, -0.36, 12.898], [1.455, 6.285, 9.854], [0.407, 1.832, 6.444], [3.043, 1.366, 8.162], [9.001, 9.326, 8.293], [4.945, 4.82, 6.063], [0.233, 7.231, 5.394], [3.033, 6.712, 11.956], [9.237, 6.753, 5.832], [3.514, 7.877, 9.69], [8.638, 3.799, 6.118], [2.546, 6.866, 8.818], [3.883, 5.871, 6.638], [1.753, 7.31, 5.92], [1.459, 6.4, 11.488], [4.626, 2.614, 13.845], [3.719, 0.755, 10.524], [9.83, 2.774, 5.617], [2.514, 5.866, 5.742], [5.71, 3.415, 8.091], [1.929, 0.415, 18.419], [2.159, 0.596, 16.805], [7.04, 8.724, 5.916], [5.752, 5.418, 9.688], [4.616, 8.039, 15.254], [8.46, 1.379, 8.098], [5.476, 3.824, 9.594], [5.316, 2.072, 15.229], [4.424, 7.41, 6.662], [6.467, 0.937, 15.406], [5.634, 8.903, 5.112], [6.66, 6.384, 10.613], [6.988, 3.734, 12.041], [9.16, 6.843, 7.455], [8.917, 5.226, 5.405], [3.101, 1.977, 9.66], [7.779, 7.222, 9.751], [3.354, 1.25, 6.594], [6.888, 8.104, 7.438], [5.341, 5.623, 17.081], [7.098, 3.296, 5.821], [4.581, 2.198, 6.082], [8.854, 0.055, 7.248], [3.92, 9.203, 12.065], [1.875, 0.302, 12.453], [1.863, 7.658, 7.539], [7.758, 1.648, 16.111], [5.6, 7.38, 11.344], [3.438, 0.262, 12.025], [8.114, 7.74, 5.17], [9.868, 0.844, 26.065], [7.596, 0.965, 20.832], [0.814, 4.339, 22.222], [7.059, 0.842, 26.115], [9.869, 4.346, 26.063], [8.732, 7.879, 22.47], [2.129, 2.593, 24.304], [4.624, 7.843, 26.066], [5.968, 8.079, 21.888], [8.818, 0.776, 22.47], [10.252, 5.935, 22.035], [11.163, 9.591, 25.692], [0.842, 0.771, 22.3], [2.193, 0.777, 20.74], [4.619, 0.849, 26.061], [8.756, 4.459, 22.47], [8.496, 0.844, 24.592], [1.018, 2.399, 20.368], [4.66, 6.092, 24.106], [3.591, 4.357, 22.35], [9.875, 7.845, 26.066], [6.086, 0.95, 22.274], [6.072, 4.3, 22.254], [4.616, 4.346, 26.067], [7.058, 4.342, 26.117], [4.654, 2.6, 24.106], [4.782, 2.667, 21.974], [5.913, 6.093, 25.692], [7.524, 4.314, 20.845], [3.248, 4.344, 24.59], [10.33, 2.611, 22.06], [7.577, 7.842, 20.782], [4.767, 5.996, 21.939], [7.379, 2.594, 24.303], [11.166, 6.093, 25.688], [0.544, 7.995, 17.961], [8.889, 4.304, 16.091], [6.323, 6.016, 20.47], [3.429, 9.622, 20.562], [9.905, 2.592, 24.109], [5.462, 6.741, 18.631], [8.621, 2.882, 17.56], [8.496, 4.344, 24.592], [4.881, 9.785, 21.963], [9.908, 9.592, 24.108], [1.809, 4.344, 26.114], [2.634, 2.122, 16.523], [10.092, 9.573, 22.02], [1.809, 0.842, 26.119], [7.065, 7.845, 26.118], [7.382, 9.592, 24.3], [5.908, 2.594, 25.69], [0.726, 9.767, 20.282], [0.738, 0.151, 16.156], [7.384, 6.095, 24.306], [5.916, 9.592, 25.69], [2.132, 9.594, 24.304], [4.659, 9.59, 24.109], [7.928, 4.367, 18.719], [9.909, 6.095, 24.106], [7.374, 7.533, 18.707], [3.251, 7.844, 24.592], [3.245, 0.844, 24.593], [3.486, 0.91, 22.451], [7.686, 1.39, 18.709], [2.135, 6.095, 24.298], [8.818, 6.188, 20.515], [11.159, 2.592, 25.692], [0.711, 7.743, 21.973], [8.5, 7.844, 24.593], [1.816, 7.842, 26.115], [3.475, 7.664, 22.364], [1.666, 2.38, 10.207], [0.351, 2.976, 11.602], [1.611, 3.489, 15.351], [0.479, 5.433, 19.622], [1.598, 7.244, 16.257], [7.338, 6.639, 15.103], [3.292, -0.458, 16.288], [3.767, 2.056, 20.194], [2.291, 7.792, 20.432], [6.208, 2.684, 20.352], [3.951, 6.277, 19.984], [10.319, 6.989, 15.274], [1.892, 5.138, 16.622], [9.207, 6.112, 18.316], [3.386, 3.593, 14.198], [10.562, 2.903, 17.798], [8.288, 3.077, 12.738], [1.662, 3.841, 18.953], [5.364, 6.078, 15.026], [10.394, -0.49, 18.273], [0.91, 5.001, 12.1], [8.815, 2.65, 20.718], [7.07, 0.463, 13.981], [8.605, 9.616, 20.509], [0.825, 9.19, 13.386], [5.958, -0.232, 20.085], [8.959, 1.315, 13.979], [5.396, 1.335, 18.778], [5.89, -0.286, 16.32], [8.971, 5.582, 14.428]]}, "run_times": ["melt and quench of 2 cells with the learned potential PET-MAD, 64 runs (174 atoms): 2,103 to 5,799 s each on 4 vCPUs (AMD EPYC, Intel Xeon).", "r²SCAN relaxation, 127 runs (174 atoms): 125 to 728 s each on 16 vCPUs (AMD EPYC, Intel Xeon).", "HSE06 single point, 4 runs (174 atoms): 515 to 901 s each on 16 vCPUs (AMD EPYC)."]}